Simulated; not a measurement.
{"formula": "LaCeCd2As2O2", "space_group": "P4mm", "property": "relaxed structure and formation energy", "method": {"name": "r²SCAN", "program": "dft", "known_error": "On compounds other than oxides and halides in our tests, it missed measured formation enthalpies by 0.06 eV per atom and volumes by 1.6% on average. Its competing phases and elements may have used any of our builds. Put on one zero, their energies agreed within 0.13 meV per atom in nine of ten, but about one magnetic run in fifty ended in another state."}, "notes": ["A learned potential took the relaxation's first steps, and DFT finished it. No distortion of lower symmetry was looked for, except any that an order of spins or orbitals brings, so the crystal may be unstable against one.", "The hull is built from a list of measured and predicted phases of these elements, in the same method. Most of those were relaxed by a learned potential and then loosely by DFT, which in a few left the potential's cell as it was.", "A label such as As1 counts that element's sites, in the structure's order.", "Our list of phases has no other structure of this formula, so none was compared.", "r²SCAN leaves the 4f electron of trivalent Ce at the Fermi level, which can make an insulator a metal. A partly filled 4f shell has several states in r²SCAN, and a calculation can end in one that is up to 0.1 eV per atom above the lowest.", "Beside the open 4f shell of trivalent Ce, Eu or Yb, the gap in r²SCAN usually opens at the 4f levels, and was 4 to 8 times too narrow in our tests on five oxides.", "r²SCAN can choose the wrong magnetic order, or give one to a crystal that really has none.", "The moment on Ce is the spin alone, without the orbital moment, which opposes the spin and is usually larger."], "caution": "Some of these results are doubtful; see the notes after them.", "values": {"formation_energy_eV_per_atom": -1.984, "energy_above_hull_meV_per_atom": 0, "cohesive_energy_eV_per_atom": 4.67, "band_gap_eV": 0.58, "gap_is_direct": false, "least_direct_gap_eV": 0.59, "density_g_per_cm3": 6.92, "volume_Å3_per_atom": 20.56, "magnetic_order": "ferromagnetic", "kind_of_order_is_decided_in_this_method": false, "net_moment_μB_per_formula_unit": 1.0, "dimensions_of_bonding": 3, "is_polar": true, "nearest_neighbours_Å": {"Ce–O": 2.39, "La–O": 2.41, "Cd–As": 2.76}, "neighbours": {"La": "4 O at 2.41 Å and 4 As at 3.43 Å [1 more As at 4.00 Å]", "Ce": "4 O at 2.39 Å and 4 As at 3.43 Å [1 more As at 4.00 Å]", "Cd": "4 As at 2.76 Å and 4 Cd at 2.98 Å [CdAs₄ tetrahedron, angles 99 to 115°]", "As1": "4 Cd at 2.76 Å and 4 Ce at 3.43 Å", "As2": "4 Cd at 2.76 Å and 4 La at 3.43 Å", "O": "2 Ce at 2.39 Å and 2 La at 2.41 Å"}, "shortest_distances_of_other_pairs_Å": {"La–Ce": 3.76}, "lowest_mixture_of_other_formulas": [{"formula": "CeCdAsO", "space_group": "P4/nmm", "share_of_atoms": 0.5, "formation_energy_eV_per_atom": -1.951, "structure_is_from": "the Materials Project"}, {"formula": "LaCdAsO", "space_group": "P4/nmm", "share_of_atoms": 0.5, "formation_energy_eV_per_atom": -2.017, "structure_is_from": "Alexandria"}], "energy_above_that_mixture_meV_per_atom": 0}, "structure": {"cell": {"a": 4.211, "c": 9.274}, "sites": [["La", "1a", 0, 0, 0], ["Ce", "1b", 0.5, 0.5, 0.2475], ["Cd", "2c", 0.5, 0, 0.6233], ["As", "1a", 0, 0, 0.4317], ["As", "1b", 0.5, 0.5, 0.816], ["O", "2c", 0.5, 0, 0.1265]], "relaxed_in": "r²SCAN", "before_relaxation": {"source": "a calculated one from the Open Quantum Materials Database", "space_group": "P4mm", "cell": {"a": 4.233, "c": 9.237}, "sites": [["La", "1a", 0, 0, 0], ["Ce", "1b", 0.5, 0.5, 0.2498], ["Cd", "2c", 0.5, 0, 0.624], ["As", "1a", 0, 0, 0.428], ["As", "1b", 0.5, 0.5, 0.8182], ["O", "2c", 0.5, 0, 0.1223]]}}, "notes_on_the_results": {"notes": ["Through its 4 As and 4 O, La shares faces with 4 La, edges with 4 Ce and 4 Cd, and corners with 4 La and 8 Cd. Through its 4 As and 4 O, Ce shares faces with 4 Ce, edges with 4 La and 4 Cd, and corners with 4 Ce and 8 Cd. Through its 4 As, Cd shares edges with 2 La, 2 Ce and 4 Cd, and corners with 4 La, 4 Ce and 4 Cd (Cd–As–Cd 99 to 100°).", "The formation energy is relative to double hcp La, fcc Ce, hcp Cd, black As (not its usual form) and O₂ molecules.", "The magnetic order is undecided, since the lowest states are too close to rank with confidence.", "The gap depends on the order: in r²SCAN and on the same k-points, another state, with opposed spins and no net moment, has a gap that is 0.16 eV wider.", "In its magnetic order, a distortion shifts atoms by up to 0.03 Å, which is averaged out in the structure that is given. Before that averaging, Ce has 4 O (1 at 2.35, 2 at 2.39 and 1 at 2.41 Å).", "The band gap is indirect, from a point near k = (0.06, 0.06, 0.29) to Γ. At their nearest, the two edges' k-points lie 0.23 Å⁻¹ apart. Both edges of the gap belong to the majority spin. The least direct gap within one spin lies at Γ. Here k is in the reciprocal axes of the conventional cell.", "The search for the ground state has two passes, and its times and messages cover both. That descent is used where it ends clearly lower. The competing phases had no such descent, so a magnetic one may have a lower state too, which would raise the crystal against it.", "The filling of the orbitals can lower the symmetry, and so split sites and k-points that would be equivalent. The space group, polarity and names of k-points here are those of the structure with any slight distortion averaged out. To within 0.01 Å, the relaxed atoms themselves have the space group Pm."]}, "run_times": {"relaxation_and_ground_state": ["The learned potential PET-MAD, first guess at the structure, which DFT may not use (8 atoms): 18 s on 4 vCPUs (AMD EPYC).", "r²SCAN single point, 24 runs (spin-polarised): from 21 s (8 atoms, 108 k-points, light settings) to 6.1 min (8 atoms, 256 k-points) on 4 vCPUs (Intel Xeon), summing to 48 min.", "r²SCAN relaxation, 6 runs (spin-polarised): from 2.6 min (8 atoms, 128 k-points, 7 steps) to 27 min (16 atoms, 120 k-points, 2 steps) on 4 vCPUs (Intel Xeon), summing to 71 min.", "r²SCAN relaxation (32 atoms, 60 k-points, spin-polarised, 2 steps): 9.6 min on 16 vCPUs (Intel Xeon).", "r²SCAN single point (8 atoms, 72 k-points, light settings): 11 s on 4 vCPUs (Intel Xeon).", "r²SCAN search for the lowest filling of the orbitals, 13 runs (spin-polarised): from 65 s (8 atoms, 72 k-points, light settings) to 8.3 min (8 atoms, 256 k-points) on 4 vCPUs (Intel Xeon), summing to 34 min.", "r²SCAN relaxation, 5 runs (spin-polarised): from 4.9 min (8 atoms, 100 k-points, 5 steps) to 20 min (16 atoms, 120 k-points, 2 steps) on 4 vCPUs (Intel Xeon), summing to 45 min.", "r²SCAN relaxation (32 atoms, 60 k-points, spin-polarised, 2 steps): 4.6 min on 16 vCPUs (Intel Xeon).", "r²SCAN single point (8 atoms, 72 k-points, light settings): 12 s on 4 vCPUs (Intel Xeon).", "r²SCAN single point, with its SCF unconverged (32 atoms, 18 k-points, spin-polarised, light settings): 10 min on 4 vCPUs (Intel Xeon).", "r²SCAN single point with band energies, 2 runs (8 atoms, 240 k-points, spin-polarised): 8.6 min (bands at 20 k-points) and 9.2 min (bands at 219 k-points) on 4 vCPUs (Intel Xeon).", "r²SCAN search for the lowest filling of the orbitals with band energies, 2 runs (8 atoms, 240 k-points, spin-polarised): 6.1 min (bands at 20 k-points) and 15 min (bands at 219 k-points) on 4 vCPUs (Intel Xeon).", "Together these used 20 vCPU-hours."]}}